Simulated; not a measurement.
{"formula": "Ca6AsP2N", "space_group": "P2_1/c", "property": "refractive index and optical absorption", "method": {"name": "r²SCAN by independent particles, moved to HSE06's gap, without excitons, local fields, phonons or spin–orbit coupling", "program": "dft", "known_error": "In our tests on 54 crystals with direct gaps over 1.2 eV, it missed the refractive index measured below the gap by 3% on average, while Abbe numbers were about a quarter too high, and absorption near the edge was often only half the measured."}, "notes": ["The onsets share the error of HSE06's gap. In our tests on 150 semiconductors to which it gave 1 to 4 eV, HSE06 missed the measured gap by 0.3 eV on average, and was up to about 1 eV too narrow in ionic ones.", "The remaining notes are on the crystal's structure and ground state.", "The gap in r²SCAN is typically 20 to 30% too narrow, by our tests."], "caution": "Some of these results are doubtful; see the notes after them.", "structure": {"cell": {"a": 6.863, "b": 7.298, "c": 11.998, "beta": 124.81}, "sites": [["Ca", "4e", 0.1522, 0.1737, 0.4415], ["Ca", "4e", 0.2574, 0.7115, 0.4283], ["Ca", "4e", 0.3974, 0.063, 0.27], ["As", "2a", 0, 0, 0], ["P", "4e", 0.2251, 0.0701, 0.7463], ["N", "2d", 0.5, 0, 0.5]], "relaxed_in": "r²SCAN", "starting_structure": "a calculated one from the Alexandria database"}, "values": {"refractive_index_at_long_wavelengths": 2.68, "electronic_permittivity": 7.18, "refractive_index_at_589_nm": 3.28, "refractive_index_at_589_nm_by_polarisation": {"at 3° from c": 3.17, "nearly perpendicular to the bc plane": 3.26, "along b": 3.41}, "birefringence_at_long_wavelengths": 0.063, "birefringence_at_589_nm": 0.241, "abbe_number": null, "onset_of_direct_absorption_at_1_per_μm_eV": 2.03, "onset_above_band_gap_eV": 0.19, "onset_of_direct_absorption_at_10_per_μm_eV": 2.41, "direct_absorption_at_589_nm_per_μm": 1.3, "efficiency_of_an_ideal_solar_cell_0.5_μm_thick_by_direct_absorption_percent": 20.6}, "ground_state": {"method": "r²SCAN", "program": "dft", "energy_above_hull_meV_per_atom": 94, "magnetic_order": "none"}, "notes_on_the_results": {"notes": ["Every transition is moved up by 0.23 eV, which makes the least direct gap 1.84 eV, as in HSE06. That is also its band gap.", "The transition across r²SCAN's least direct gap, at Γ, is weak: its Kane energy 2|p|²/m is 0.50 eV, as a mean over polarisations. The first transition at that point whose mean Kane energy is 1 eV or more lies 0.38 eV higher.", "Some polarisation reaches 1 per μm at 1.96 eV, and at 2.22 eV all of them do, a spread of 0.26 eV. The first polarisation lies along b and the last at 45° from c, 90° apart.", "Up to 9 eV, the mean ε₂, smoothed by 0.1 eV, has a peak of 11 at 3.5 eV.", "Light of 589 nm lies above the direct gap, so the index there is the real part of a complex one, which we haven't tested and which can change fast with the wavelength. The mean index rises by 0.4800 from 656 to 486 nm, for an Abbe number of 4.8, which doesn't count, since the crystal absorbs at or near those wavelengths.", "Sunlight (AM1.5G) offers 18.6 mA/cm² above the band gap of 1.84 eV, of which a film 500 nm thick on a mirror, with no reflection at its front, absorbs 14.6. With only the radiative loss of a perfect absorber with that gap, a film's efficiency would be 20.6%."]}, "run_times": {"this_property": ["HSE06 single point with band energies (20 atoms, 24 k-points, bands at 4 k-points): 24 s on 32 vCPUs (AMD EPYC).", "r²SCAN single point with independent-particle optics (20 atoms, 36 k-points, 18-point k-mesh for the optics, 240 bands, k·p interpolation between the k-points): 1.8 min on 4 vCPUs (AMD EPYC).", "r²SCAN single point with independent-particle optics (20 atoms, 36 k-points, 1 k-point for the optics, 95 empty bands): 41 s on 4 vCPUs (AMD EPYC).", "Together these used 23 vCPU-minutes."]}}